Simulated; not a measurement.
{"formula": "KTi2Br6", "space_group": "C2/m", "property": "band gap", "method": {"name": "HSE06, without phonons or spin–orbit coupling", "program": "dft", "known_error": "In our tests on 44 magnetic insulators of 3d metals, HSE06 missed the measured gap, mostly an edge of absorption, by 0.7 eV on average, and was usually too wide."}, "notes": ["HSE06 can hold up moments and open a false gap in a compound that is really a metal, as many with one d electron or a mixed valence are.", "Coordinates of k are in the reciprocal axes of the conventional cell.", "The remaining notes are on the crystal's structure and ground state.", "r²SCAN+U+rVV10 can choose the wrong magnetic order, or give one to a crystal that really has none.", "With a U, an order of the d orbitals can distort a crystal far more than it really does."], "caution": "Some of these results are doubtful; see the notes after them.", "values": {"band_gap_eV": 0.8, "gap_type": "direct", "valence_top_at": "zone-boundary point k = (0, 0, 0.5)", "conduction_bottom_at": "zone-boundary point k = (0, 0, 0.5)", "least_direct_gap_eV": 0.8, "sizes_of_the_largest_moments_within_atomic_spheres_μB": {"Ti": 1.24}}, "structure": {"cell": {"a": 6.793, "b": 11.47, "c": 7.301, "beta": 90.41}, "sites": [["K", "2a", 0, 0, 0], ["Ti", "4h", 0, 0.341, 0.5], ["Br", "4i", 0.3705, 0, 0.7253], ["Br", "8j", 0.173, 0.1761, 0.2997]], "relaxed_in": "r²SCAN+U+rVV10 (U = 1.4 eV on Ti)", "starting_structure": "a calculated one from the Alexandria database"}, "ground_state": {"method": "r²SCAN+U+rVV10", "program": "dft", "energy_above_hull_meV_per_atom": 20, "band_gap_eV": 0.4, "magnetic_order": "ferromagnetic", "kind_of_order_is_decided_in_this_method": false}, "notes_on_the_results": {"notes": ["Those differ slightly, which adds to the error of any difference between the runs, and can by itself fail a check.", "Both edges belong to the majority spin.", "The valence bands are as high at the zone-boundary point k = (0.5, 0.5, −0.5), to within 0.01 eV.", "The remaining notes are on the crystal's structure and ground state.", "The crystal's relaxation began in space group P-31m with 9 atoms in the primitive cell, and didn't keep that symmetry.", "The magnetic order is undecided, since the lowest states are too close to rank with confidence."]}, "run_times": {"this_property": ["HSE06 single point with band energies, 2 runs (9 atoms, 30 k-points, bands at 6 k-points, spin-polarised): 36 to 51 s each on 16 vCPUs (Intel Xeon).", "PBEsol+U single point (9 atoms, 12 k-points, spin-polarised): 9 s on 4 vCPUs (Intel Xeon).", "PBEsol+U search for the lowest filling of the orbitals (9 atoms, 12 k-points, spin-polarised, light settings): 2.9 min on 4 vCPUs (Intel Xeon).", "PBEsol+U single point (9 atoms, 12 k-points, spin-polarised): 11 s on 4 vCPUs (Intel Xeon).", "Together these used 36 vCPU-minutes."]}}